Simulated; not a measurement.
{"formula": "Mg2Ga4Ge", "space_group": "I4/mmm", "property": "optical response and colour of a metal", "method": {"name": "r²SCAN", "program": "dft", "known_error": "In our tests on 21 metals, its reflectance near 633 nm missed the measured one by 4 percentage points in the median, but by 19 to 28 in copper, TiN and AuAl₂, and in an earlier test by 38 in VN."}, "notes": ["The spectrum is that of independent particles, without local fields or spin–orbit coupling. The free electrons' damping isn't calculated, but taken as 0.1 eV. The transitions between bands are smeared by 0.1 eV, and their lifetimes, which would smooth peaks and dips, are left out.", "A reflectance is a flat surface's at normal incidence, and the colour is that of its mirror reflection in daylight. They and ε are means over polarisations. The film is free-standing and has that mean ε, and the sunlight is AM1.5G. The sphere is far smaller than the wavelength, and a value for a range is a mean over photon energy.", "The lowest plasmon is taken as the first energy at which ε₁ rises through zero with an ε₂ under 2, or under 5 if that zero is sharp. The strongest peak of energy loss can lie far higher. Over 8 eV ε₁ often grazes zero, so the plasmon can be many eV wide, and another zero could have counted. Its energy hasn't been tested against measurement."], "structure": {"cell": {"a": 8.736, "c": 6.91}, "sites": [["Mg", "8h", 0.2023, 0.2023, 0], ["Ga", "16n", 0, 0.3015, 0.3154], ["Ge", "4e", 0, 0, 0.2057]], "relaxed_in": "r²SCAN", "starting_structure": "a calculated one, made by putting other elements into a structure from the Materials Project or the Crystallography Open Database and relaxing it with the learned potential PET-OMat"}, "values": {"unscreened_plasma_energy_of_free_electrons_eV": 4.84, "least_unscreened_plasma_energy_over_polarisations_eV": 2.9, "polarisation_of_plasmon_and_onset": "across c", "lowest_plasmon_eV": 13.99, "interband_onset_eV": null, "reflectance_percent": {"450 nm": 70, "550 nm": 68, "633 nm": 68, "650 nm": 68}, "permittivity_at_633_nm": {"ε1": -2.6, "ε2": 43}, "interband_ε2": {"0.5 eV": 57, "0.75 eV": 45, "1 eV": 47, "1.25 eV": 49, "1.5 eV": 41, "2 eV": 41, "3 eV": 22, "5 eV": 4.5}, "plasmonic_quality_−ε1/ε2_at_633_nm": 0.06, "colour_CIELAB": {"L*": 86, "a*": 0, "b*": -1, "C*": 1}, "sunlight_absorbed_by_an_opaque_piece_percent": 33, "daylight_through_a_10_nm_film_percent": 10, "width_of_hyperbolic_range_eV": 0.0, "absorption_of_a_small_sphere_in_water_um2_per_um3": {"400 to 700 nm": 7.2, "700 to 1350 nm": 2.6}, "mean_interband_ε2_from_800_to_2500_nm": 47}, "ground_state": {"method": "r²SCAN", "program": "dft", "energy_above_hull_meV_per_atom": 56, "magnetic_order": "none"}, "notes_on_the_results": {"notes": ["The free electrons' plasma energy is 4.84 eV (5.6 across c and 2.9 along c). The plasmon is given for light polarised across c, where the crystal conducts best. That polarisation's ε₁ first rises through zero at 0.89 eV, but with an ε₂ of 57 that is too damped to count as a plasmon. The lowest zero that is sharp, or has little loss, is the plasmon at 13.99 eV.", "For light polarised across c, the ε₂ of the transitions between bands is already over 1 at 0.3 eV, the lowest energy that is looked at, so no onset is given. A clear window, in which it stays under 1 just above the plasmon, is looked for only where the plasmon lies under 5 eV.", "At 633 nm, by axis, ε is −14 + 40i across c and 20 + 48i along c. Depending on the polarisation, it reflects 71% across c and 63% along c, a contrast of 8 points.", "The absorption of a small sphere of it in water has no strong, clear peak between 0.5 and 5 eV, but rises to 52 μm² per μm³ by 5 eV. The sphere's plasmon needs ε₁ near −3.5 and a small ε₂.", "From 1.17 eV to 2.45 eV, ε₁ is negative for one polarisation and positive for another, and that is the widest of several such stretches. But to count as hyperbolic it has to be larger in size than ε₂ in both, and no such range is 0.05 eV wide. Within that stretch it comes nearest at 1.99 eV, where ε is −15 + 39i across c and 18 + 47i along c."]}, "run_times": {"this_property": ["r²SCAN single point with independent-particle optics (14 atoms, 256 k-points, 128-point k-mesh for the optics, 165 bands, k·p interpolation between the k-points): 1.9 min on 4 vCPUs (AMD EPYC)."]}}